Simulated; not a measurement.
{"formula": "Fe2(PO4)Cl", "space_group": "C2/c", "property": "relaxed structure and formation energy", "method": {"name": "r²SCAN+U (U = 2.5 eV on Fe)", "program": "dft", "known_error": "On oxides and halides with a U in our tests, it missed measured formation enthalpies by 0.03 eV per atom and volumes by 1% on average. Its competing phases and elements may have used any of our builds. Put on one zero, their energies agreed within 0.13 meV per atom in nine of ten, but about one magnetic run in fifty ended in another state."}, "notes": ["A learned potential took the relaxation's first steps, and DFT finished it. No distortion of lower symmetry was looked for, except any that an order of spins or orbitals brings, so the crystal may be unstable against one.", "The hull is built from a list of measured and predicted phases of these elements, in the same method. Most of those were relaxed by a learned potential and then loosely by DFT, which in a few left the potential's cell as it was.", "The energies of the metals with a U, and of O₂, F₂ and Cl₂, each have a shift that is fitted to measured formation enthalpies.", "A label such as Fe1 counts that element's sites, in the structure's order.", "The formation energy is relative to Fe's fitted energy, black P (measured enthalpies usually start from red P or else from white P, which lies higher), O₂'s fitted energy and Cl₂'s fitted energy.", "In our tests on oxides, the gap in r²SCAN with a U missed measured ones by 0.5 eV on average, and was about as often too wide as too narrow.", "r²SCAN+U can choose the wrong magnetic order, or give one to a crystal that really has none."], "caution": "Some of these results are doubtful; see the notes after them.", "structure": {"cell": {"a": 13.681, "b": 9.248, "c": 9.347, "beta": 132.18}, "sites": [["Fe", "4a", 0, 0, 0], ["Fe", "4e", 0, 0.2845, 0.25], ["Fe", "8f", 0.1884, 0.2569, 0.1777], ["P", "8f", 0.2299, 0.0119, 0.4798], ["O", "8f", 0.1287, 0.1016, 0.289], ["O", "8f", 0.1487, 0.064, 0.0181], ["O", "8f", 0.1705, 0.3846, 0.351], ["O", "8f", 0.1976, 0.4049, 0.0413], ["Cl", "8f", 0.0695, 0.2723, 0.5742]], "relaxed_in": "r²SCAN+U (U = 2.5 eV on Fe)", "before_relaxation": {"source": "a measured one from the Crystallography Open Database", "space_group": "C2/c", "cell": {"a": 13.677, "b": 9.217, "c": 9.326, "beta": 132.53}, "sites": [["Fe", "4a", 0, 0, 0], ["Fe", "4e", 0, 0.283, 0.25], ["Fe", "8f", 0.1878, 0.2585, 0.1765], ["P", "8f", 0.23, 0.0108, 0.4822], ["O", "8f", 0.1276, 0.1001, 0.2896], ["O", "8f", 0.1496, 0.0651, 0.022], ["O", "8f", 0.1706, 0.3851, 0.3488], ["O", "8f", 0.1983, 0.4042, 0.0393], ["Cl", "8f", 0.0703, 0.2727, 0.5752]]}}, "values": {"formation_energy_eV_per_atom": -1.985, "energy_above_hull_meV_per_atom": 0, "band_gap_eV": 3.04, "gap_is_direct": false, "least_direct_gap_eV": 3.07, "density_g_per_cm3": 3.67, "volume_Å3_per_atom": 13.69, "magnetic_order": "ferrimagnetic", "kind_of_order_is_decided_in_this_method": false, "net_moment_μB_per_formula_unit": 2.0, "dimensions_of_bonding": 3, "is_polar": false, "nearest_neighbours_Å": {"P–O": 1.5, "Fe–O": 1.93, "Fe–Cl": 2.47}, "neighbours": {"Fe1 and Fe3": "4 O at 1.93 to 2.23 Å and 2 Cl at 2.47 to 2.62 Å [FeO₄Cl₂ octahedron, uneven bonds, angles 75 to 104°]", "Fe2": "4 O (2 at 2.06 and 2 at 2.29 Å) and 2 Cl at 2.50 Å [FeO₄Cl₂ octahedron, uneven bonds, angles 75 to 127°]", "P": "4 O at 1.50 to 1.57 Å", "O1": "1 P at 1.57 Å and 3 Fe (1 at 2.21, 1 at 2.23 and 1 at 2.29 Å)", "O2 and O3": "1 P at 1.54 to 1.55 Å and 2 Fe at 2.01 to 2.15 Å", "O4": "1 P at 1.50 Å and 1 Fe at 1.93 Å (P–O–Fe 153°)", "Cl": "4 Fe (1 at 2.47, 1 at 2.50 and 2 at 2.62 Å)"}, "shortest_distances_of_other_pairs_Å": {"Fe–Fe": 3.05}, "lowest_mixture_of_other_formulas": [{"formula": "Fe3(PO4)2", "space_group": "P2_1/c", "share_of_atoms": 0.812, "formation_energy_eV_per_atom": -2.156, "structure_is_from": "the Materials Project"}, {"formula": "FeCl2", "space_group": "C2/m", "share_of_atoms": 0.188, "formation_energy_eV_per_atom": -1.209, "structure_is_from": "the Materials Project"}], "energy_above_that_mixture_meV_per_atom": -7}, "measured": ["Measured at an unlisted temperature: a = 13.677 Å, b = 9.217 Å, c = 9.326 Å and β = 132.53° (Anderson et al., Acta Crystallographica B 32, 2427, 1976; COD 2106478). The relaxed volume is 1.1% larger. In the measured cell, the relaxed fractional coordinates put every atom within 0.04 Å of its measured place.", "Measured: volume 13.54 Å³/atom (diffraction)."], "notes_on_the_results": {"notes": ["Through their 4 O and 2 Cl, Fe1 and Fe2 each share faces with 2 Fe, edges with 2 Fe, and corners with 2 Fe (Fe–Cl–Fe 99 to 109°) and 4 P. Through its 4 O and 2 Cl, Fe3 shares faces with 2 Fe, and corners with 4 Fe (Fe–Cl–Fe 99 to 170°) and 4 P. Through its 4 O, P shares corners with 8 Fe.", "No other structure of this formula was found to lie lower.", "The relaxed crystal is itself among the listed phases, and the Materials Project or the COD lists a sample in its space group.", "The magnetic order is undecided, since the lowest states are too close to rank with confidence.", "Occupations of the d shells' natural orbitals, out of 1 for each spin, with U = 2.5 eV on Fe: Fe1, majority 1.00 × 4, 0.99 and minority 0.99, 0.13, 0.07, 0.04, 0.03; Fe2, majority 1.00 × 4, 0.99 and minority 0.99, 0.10, 0.09, 0.03 × 2; Fe3, majority 1.00 × 3, 0.99 × 2 and minority 0.99, 0.12, 0.07, 0.04, 0.03.", "The electrons with a U may settle in several states, and this is the lowest that a search found in this cell.", "The band gap is indirect, from the zone-boundary point k = (0, 0, 0.5) to the zone-boundary point k = (1, 0, 0). Both edges of the gap belong to the minority spin. The least direct gap within one spin lies at a point near k = (0.6, 0, 0.2). Here k is in the reciprocal axes of the conventional cell."]}, "run_times": {"relaxation_and_ground_state": ["The learned potential PET-OMat, first guess at the structure, which DFT may not use (32 atoms): 10 s on 4 vCPUs (Intel Xeon).", "r²SCAN+U single point, 54 runs (spin-polarised): from 13 s (32 atoms, 24 k-points, light settings) to 92 s (64 atoms, 48 k-points) on 16 vCPUs (AMD EPYC), summing to 23 min.", "r²SCAN+U single point, 3 runs (32 atoms, light settings): from 17 s (24 k-points) to 39 s (16 k-points, spin-polarised) on 4 vCPUs (AMD EPYC), summing to 89 s.", "r²SCAN+U search for the lowest filling of the orbitals, 2 runs (32 atoms, 2×2×2 k-mesh, spin-polarised, light settings): 45 s to 13 min each on 4 vCPUs (AMD EPYC).", "r²SCAN+U relaxation (32 atoms, 24 k-points, spin-polarised, 6 steps): 34 s on 16 vCPUs (AMD EPYC).", "r²SCAN+U single point (32 atoms, 24 k-points, spin-polarised): 64 s on 16 vCPUs (AMD EPYC).", "r²SCAN+U single point with band energies, 2 runs (32 atoms, 96 k-points, spin-polarised): 1.9 min (bands at 43 k-points) and 2.3 min (bands at 73 k-points) on 16 vCPUs (AMD EPYC).", "Together these used 8.8 vCPU-hours."]}}